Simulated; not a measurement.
{"formula": "HfV2O6", "space_group": "C2/m", "property": "surface energy and band edges", "of": {"face": "(2 0 -1)", "termination": "O, with V at 1.67 Å beneath it as cut"}, "method": {"name": "r²SCAN+U (U = 1 eV on V) on a slab", "program": "dft"}, "notes": ["The cut isn't flat, but goes round some atoms.", "The cut breaks 7.2 Hf–O (2.07 Å) bonds per nm², for the two new faces together.", "In the slab, the orbitals that have a U started from the crystal's own filling. The free atoms were slightly shaken. The outer ions' other fillings weren't searched, and one may lie lower.", "The slab is bare and stoichiometric. A learned potential (PET-OMat) chose its cut and starting positions, from which r²SCAN+U relaxed it.", "The values leave out spin–orbit coupling.", "The remaining notes are on the crystal's structure and ground state.", "r²SCAN+U can choose the wrong magnetic order, or give one to a crystal that really has none.", "A U can give moments to a compound with one d electron that really has none, as it does the metal SrVO₃, and VO₂, whose ions really pair."], "caution": "Some of these results are doubtful; see the notes after them.", "values": {"surface_energy_J_per_m2": null, "ionisation_energy_eV": null, "electron_affinity_eV": null}, "structure": {"cell": {"a": 10.33, "b": 3.385, "c": 7.069, "beta": 97.7}, "sites": [["Hf", "2a", 0, 0, 0], ["V", "4i", 0.2534, 0, 0.677], ["O", "4i", 0.1188, 0, 0.7857], ["O", "4i", 0.1926, 0, 0.4003], ["O", "4i", 0.397, 0, 0.8784]], "relaxed_in": "r²SCAN+U (U = 1 eV on V)", "starting_structure": "a calculated one from the Alexandria database", "slab": {"atoms": 54, "thickness_A": 13.3, "surface_cell": {"a": 3.39, "b": 16.35, "gamma": 90.0}}}, "ground_state": {"method": "r²SCAN+U", "program": "dft", "energy_above_hull_meV_per_atom": 57, "magnetic_order": "antiferromagnetic"}, "notes_on_the_results": {"notes": ["The slab, or the cell that it's set against, may not have kept the crystal's state of spins and orbitals, since the slab has under a quarter of that cell's gap. So its figures are unreliable, and none is given as a value."], "on_the_method": {"known_error": "None applies, since it gives no value."}}, "run_times": {"this_property": ["The learned potential PET-OMat, first guess at the structure, which DFT may not use (18 atoms): 13 s on 4 vCPUs (AMD EPYC).", "The learned potential PET-OMat, screening and relaxations of candidate slabs, 5 runs: from 7 s (at most 96 atoms) to 13 min (at most 96 atoms, 12 faces) on 16 vCPUs (AMD EPYC), summing to 26 min.", "r²SCAN+U relaxation in a fixed cell, 9 runs (spin-polarised): from 32 s (18 atoms, 60 k-points, 6 steps) to 39 min (126 atoms, 4 k-points, cell with vacuum, 12 steps) on 16 vCPUs (Intel Xeon), summing to 73 min.", "r²SCAN+U single point, 9 runs (spin-polarised): from 10 s (18 atoms, 72 k-points) to 8.6 min (54 atoms, 64 k-points, cell with vacuum) on 16 vCPUs, summing to 23 min.", "r²SCAN+U single point, 3 runs (18 atoms, spin-polarised): from 37 s (60 k-points) to 42 s (12 k-points, cell with vacuum) on 4 vCPUs (Intel Xeon), summing to 2.0 min.", "r²SCAN+U single point with band energies, 2 runs (spin-polarised, cell with vacuum): 3.0 min (36 atoms, 24 k-points, bands at 53 k-points) and 23 min (180 atoms, 4 k-points, bands at 14 k-points) on 16 vCPUs (Intel Xeon).", "r²SCAN+U single point with band energies (18 atoms, 36 k-points, bands at 1 k-point, spin-polarised): 20 s on 4 vCPUs (Intel Xeon).", "HSE06 single point with band energies (18 atoms, 36 k-points, bands at 2 k-points, spin-polarised): 38 s on 16 vCPUs (AMD EPYC).", "HSE06 single point (18 atoms, 12 k-points, spin-polarised, cell with vacuum): 4.8 min on 16 vCPUs (Intel Xeon).", "HSE06 single point (126 atoms, 2 k-points, spin-polarised, cell with vacuum): 4.8 h on 32 vCPUs (Intel Xeon).", "Together these used 194 vCPU-hours.", "These runs were for 3 cuts of its faces together."]}}